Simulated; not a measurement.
{"material": "amorphous Zr₉₄Hf₆ oxide", "nominal_atomic_percent": {"Hf": 2.0, "O": 66.67, "Zr": 31.33}, "how_its_cells_were_made": "The learned potential PET-MAD-S 1.6 cooled 6 melts of about 99 atoms (starting temperature 3500 to 4400 K) at 81 to 230 K/ps, with its pressure corrected to DFT's, to 45% of their starting temperature, and then to 300 K in a few ps. VASP, in r²SCAN+rVV10 without spin, then relaxed each glass's atoms and volume at 0 K. Springs kept the hot anions from pairing. So fast a quench leaves more disorder than a real glass has, and the composition may really crystallise or unmix.", "cell": "Number 6 of 6. One cell's values scatter about the glass's.", "atoms_in_the_cell": {"Hf": 2, "O": 66, "Zr": 31}, "structure": {"method": "A learned potential's quench, last relaxed in r²SCAN+rVV10 by our DFT code.", "cubic_cell_side_angstrom": 10.68, "positions_angstrom": {"Hf": [[3.71, 6.95, 5.23], [8.07, 7.27, 2.92]], "O": [[1.73, 4.55, 2.61], [2.12, 1.42, 4.25], [9.19, 8.68, 4.08], [4.28, 7.11, 0.2], [6.58, 0.22, 8.43], [3.12, 4.85, 10.57], [0.2, 2.34, 8.78], [8.74, 0.7, 9.9], [9.35, 4.32, 3.27], [3.27, 9.59, 1.18], [1.8, 6.29, 4.72], [4.7, 5.55, 7.74], [4.27, 2.77, 9.95], [7.08, 10.49, 5.39], [8.37, 3.66, 9.05], [3.83, 7.29, 3.12], [3.17, 2.12, 2.06], [6.49, 5.35, 9.75], [2.52, 6.91, 7.11], [3.56, 9.99, 8.01], [9.62, 0.48, 4.15], [1.81, 1.21, 0.02], [0.22, 1.28, 2.13], [4.83, 0.54, 6.17], [2.39, 8.79, 5.46], [9.25, 1.11, 6.94], [6.72, 2.3, 10.62], [6.62, 8.62, 3.16], [10.14, 6.31, 5.75], [4.35, 5.09, 4.89], [8.06, 5.85, 7.24], [7.92, 8.81, 6.97], [1.85, 4.68, 8.41], [1.82, 3.64, 5.68], [9.41, 5.48, 0.14], [10.57, 8.68, 6.25], [2.8, 2.1, 7.86], [8.49, 7.71, 9.5], [9.94, 2.84, 5.06], [6.0, 9.08, 0.57], [6.52, 3.76, 1.99], [7.19, 6.29, 1.36], [4.11, 10.31, 3.7], [7.43, 5.8, 4.16], [8.35, 0.54, 1.82], [0.67, 3.71, 0.1], [5.72, 0.85, 2.03], [9.22, 2.99, 1.12], [8.98, 8.37, 1.31], [1.04, 9.45, 3.17], [4.8, 0.39, 10.17], [10.17, 6.68, 2.98], [5.13, 8.19, 5.75], [0.04, 6.4, 8.59], [4.75, 2.56, 4.3], [5.53, 8.2, 8.75], [10.26, 4.13, 7.08], [7.29, 2.33, 3.92], [0.21, 9.9, 0.6], [7.03, 3.98, 5.84], [1.26, 0.24, 6.66], [10.64, 8.96, 8.71], [4.26, 4.42, 2.42], [6.13, 2.68, 7.88], [2.38, 8.08, 9.36], [1.15, 6.66, 0.91]], "Zr": [[9.04, 10.13, 5.72], [4.61, 1.37, 8.36], [1.2, 5.37, 6.52], [2.97, 0.06, 5.44], [2.11, 0.38, 2.02], [6.47, 4.68, 7.76], [0.5, 7.84, 4.39], [9.29, 7.44, 7.53], [6.93, 0.33, 0.34], [7.96, 1.72, 8.35], [3.32, 6.18, 9.02], [10.45, 1.49, 0.1], [7.67, 4.26, 0.42], [10.45, 7.99, 10.51], [2.89, 3.37, 3.86], [5.9, 0.9, 4.17], [4.83, 8.9, 2.43], [6.02, 4.26, 3.98], [4.07, 9.18, 9.96], [0.5, 2.17, 6.64], [10.62, 5.01, 1.8], [9.81, 9.93, 2.41], [3.07, 5.94, 1.57], [8.9, 4.65, 5.39], [6.73, 7.31, 10.32], [4.94, 2.64, 1.2], [5.98, 9.41, 7.0], [2.31, 3.0, 9.66], [1.65, 8.97, 7.6], [10.29, 4.49, 9.17], [9.16, 2.24, 3.16]]}}, "density": {"method": "The volume that VASP's r²SCAN+rVV10 gave after the learned potential's quench.", "known_error": "It was 4% from the measured density (root mean square) in 45 oxide glasses and dense films.", "g_per_cm3": 5.78}, "thermal_conductivity": {"method": "Calculated by the harmonic theory of Allen and Feldman, in r²SCAN+rVV10 without spin, by our plane-wave PAW DFT code. That relaxed the cell's atoms again at its volume, to 0.003 eV/Å, and found its force constants by perturbation theory, at 500 eV and Γ. They were interpolated to 4×4×4 wavevectors, with the long-ranged forces of the Born charges. A mode's diffusivity sums its couplings to the others by the heat flux, and we gave that sum's delta function a Gaussian's standard deviation of 1.2 meV, which is four spacings of the lower half of the modes. The modes have Bose–Einstein statistics, and the structure is frozen at every temperature. Anharmonicity, the long free paths of sound waves, any electrons' heat and a film's interfaces are left out.", "known_error": "It usually reads low, and it failed its check on films. For about 55 bulk oxide glasses at room temperature, it gave a median 0.8 of the measured value, and 0.65 to 1.1 for eight in ten. About a quarter of those were measured as diffusivities, which we multiplied by our own heat capacities. For 19 oxide and nitride films the median was 0.8 too, but that range was 0.5 to 1.6, and it predicted the changes between one laboratory's films no better than assuming none. In–Zn and In–Ga–Zn oxides read 0.45 to 0.75, and no oxide of Hf or Zr could be checked. Other temperatures are nearly unchecked, and the cold values can be much lower still, as Si₃N₄'s was at 100 K.", "at_300_k_w_per_m_k": 1.07, "along_x_y_and_z_at_300_k_w_per_m_k": [1.02, 1.12, 1.08], "by_temperature_w_per_m_k": {"100 K": 0.505, "150 K": 0.727, "200 K": 0.885, "250 K": 0.995, "300 K": 1.07, "400 K": 1.16, "500 K": 1.22, "600 K": 1.25}}, "dielectric_response": {"method": "Perturbation theory in r²SCAN+rVV10 by our DFT code, on a shifted 2×2×2 mesh, with the ions' part from the harmonic modes at Γ. One soft mode can dominate that part in a cell.", "known_error": "These weren't themselves checked against measurements. In 356 oxide cells both constants were a median 2% above those of a method in VASP, whose static constant erred by about 25% against measured oxides. That one was 1.6 to 1.8 times too high for five of nine films with much La or Zr, and only 0.4 to 0.6 of the four highest measured constants, those of Nb₂O₅, SrTa₂O₆, LaLuO₃ and a bismuth borate.", "electronic_dielectric_constant": 4.8, "static_dielectric_constant": 26.0, "mean_born_charges_e": {"Hf": 5.39, "O": -2.61, "Zr": 5.2}}, "notes_on_the_results": {"remarks": ["1 of the 6 melts showed Bragg peaks at first, and ended amorphous only when cooled again, faster."]}, "run_times": ["r²SCAN+rVV10 relaxation, perturbation theory with a field and Allen–Feldman sums in our DFT code (99 atoms): 457 s on 16 vCPUs (AMD EPYC)."]}